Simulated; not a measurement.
{"formula": "AuSn4Sb", "space_group": "Cmcm", "property": "relaxed structure and formation energy", "method": {"name": "r²SCAN", "program": "dft", "known_error": "On alloys and other crystals with few anions or none in our tests, it missed measured formation enthalpies by 0.05 eV per atom and volumes by 1.5% on average. Its competing phases and elements may have used any of our builds. Put on one zero, their energies agreed within 0.13 meV per atom in nine of ten, but about one magnetic run in fifty ended in another state."}, "notes": ["The values with spin–orbit coupling rest on a further run, with no atom moved. All the others leave it out.", "The hull is built from a list of measured and predicted phases of these elements, in the same method. Most of those were relaxed by a learned potential and then loosely by DFT, which in a few left the potential's cell as it was.", "In our tests the cohesive energies of 22 transition metals missed by 0.4 eV per atom on average, and a compound carries its elements' errors in proportion.", "The states at the Fermi level are averaged over about 0.1 eV.", "A label such as Sn1 counts that element's sites, in the structure's order.", "The formation energy is relative to fcc Au, grey Sn and rhombohedral Sb.", "Our list of phases has no other structure of this formula, so none was compared.", "r²SCAN puts grey tin, the reference for Sn, about 0.1 eV per atom too far below white tin, the metal (against the real difference in Mehl et al., arXiv:2010.07168). So a metal's formation energy can be about 0.1 eV too high for each Sn atom, as our fit to measured intermetallics also finds, with a wide scatter. That changes its energy above the hull only where elemental Sn is a competing phase."], "values": {"formation_energy_eV_per_atom": 0.061, "energy_above_hull_meV_per_atom": 118, "cohesive_energy_eV_per_atom": 3.11, "band_gap_eV": 0.0, "states_at_fermi_level_per_eV_per_atom": 0.43, "unenhanced_sommerfeld_coefficient_mJ_per_K2_per_mol_of_atoms": 1.02, "density_g_per_cm3": 8.32, "volume_Å3_per_atom": 26.39, "magnetic_order": "none", "formation_energy_with_spin_orbit_eV_per_atom": 0.059, "band_gap_with_spin_orbit_eV": 0.0, "states_at_fermi_level_with_spin_orbit_per_eV_per_atom": 0.42, "dimensions_of_bonding": 3, "is_polar": false, "nearest_neighbours_Å": {"Au–Sn": 2.73, "Au–Sb": 2.94, "Sn–Sn": 2.97}, "neighbours": {"Au": "5 Sn (1 at 2.73, 2 at 2.85 and 2 at 3.06 Å) and 2 Sb at 2.94 Å", "Sn1": "1 Au at 2.73 Å, 2 Sn at 2.98 Å and 2 Sb at 3.14 Å", "Sn2": "4 Sn (2 at 2.98 and 2 at 3.17 Å), 2 Au at 3.06 Å and 1 Sb at 3.15 Å", "Sn3": "1 Au at 2.85 Å, 5 Sn at 2.97 to 3.17 Å and 1 Sb at 3.32 Å", "Sb": "2 Au at 2.94 Å and 5 Sn (2 at 3.14, 1 at 3.15 and 2 at 3.32 Å)"}, "lowest_mixture_of_other_formulas": [{"formula": "AuSnSb", "space_group": "Pbca", "share_of_atoms": 0.5, "formation_energy_eV_per_atom": -0.113, "structure_is_by_analogy": true}, {"formula": "Sn", "share_of_atoms": 0.5}], "energy_above_that_mixture_meV_per_atom": 118}, "structure": {"cell": {"a": 6.065, "b": 17.785, "c": 5.872}, "sites": [["Au", "4c", 0, 0.1481, 0.25], ["Sn", "4c", 0, 0.3015, 0.25], ["Sn", "4c", 0, 0.6702, 0.25], ["Sn", "8g", 0.2473, 0.5131, 0.25], ["Sb", "4c", 0, 0.8472, 0.25]], "relaxed_in": "r²SCAN", "before_relaxation": {"source": "a calculated one from the Alexandria database", "space_group": "C2/c", "cell": {"a": 6.141, "b": 17.637, "c": 5.958, "beta": 90.89}, "sites": [["Au", "4e", 0, 0.1474, 0.25], ["Sn", "4e", 0, 0.305, 0.25], ["Sn", "4e", 0, 0.6696, 0.25], ["Sn", "8f", 0.2457, 0.4913, 0.7419], ["Sb", "4e", 0, 0.8478, 0.25]]}}, "notes_on_the_results": {"notes": ["DFT reaches this structure both by itself and after a learned potential has taken the relaxation's first steps. No distortion of lower symmetry was looked for, except any that an order of spins or orbitals brings, so the crystal may be unstable against one.", "The crystal's relaxation began in space group C2/c with 12 atoms in the primitive cell, and ended within 0.03 Å of the higher symmetry of space group Cmcm.", "No moments survive from a start with parallel spins."]}, "run_times": {"relaxation_and_ground_state": ["The learned potential PET-MAD, first guess at the structure, which DFT may not use (12 atoms): 17 s on 4 vCPUs (Intel Xeon).", "r²SCAN single point, 3 runs (12 atoms): from 9 s (96 k-points, light settings) to 26 s (32 k-points, spin-polarised) on 4 vCPUs, summing to 59 s.", "r²SCAN single point (12 atoms, 96 k-points, spin-polarised, light settings): 8 s on 16 vCPUs (AMD EPYC).", "r²SCAN relaxation, 3 runs (12 atoms): from 8 s (60 k-points, 5 steps) to 25 s (270 k-points, 4 steps) on 16 vCPUs, summing to 54 s.", "r²SCAN single point with band energies (12 atoms, 135 k-points, bands at 221 k-points): 41 s on 16 vCPUs (Intel Xeon).", "r²SCAN single point with density of states (12 atoms, 60 k-points, 480-point k-mesh for the density of states): 15 s on 16 vCPUs (Intel Xeon).", "r²SCAN+SOC single point with density of states (12 atoms, 60 k-points, 480-point k-mesh for the density of states): 88 s on 16 vCPUs (Intel Xeon).", "Together these used 60 vCPU-minutes."]}}